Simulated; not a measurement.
{"formula": "SrCaMnGaO5", "space_group": "C2", "property": "infrared spectrum", "method": {"name": "r²SCAN+U (U = 1.7 eV on Mn), from the harmonic vibrations at Γ and the Born charges, with those charges from Berry phases, and with the electronic permittivity in HSE06", "program": "dft", "known_error": "In our tests of r²SCAN on 200 measured infrared and Raman lines of 41 crystals, half of the frequencies were within 1.6% and nine in ten within 7%, soft ones worst, but no intensity was compared with a measurement; none of those tests was on a magnet."}, "notes": ["By symmetry, the optical modes are 25A + 26B, seen in both Raman and infrared spectra.", "Only a few kinds of bond are examined in naming a mode's motion, so it may also stretch others.", "The lines are at their harmonic, transverse frequencies. Stability away from Γ wasn't calculated. Intensities are areas, averaged over directions and for a mole of the formula as it's written. A relative one has the largest as 100. Brackets give the direction of the field that is absorbed. Only the main shares of the kinetic energy are given.", "The remaining notes are on the crystal's structure and ground state.", "In our tests on oxides, the gap in r²SCAN with a U missed measured ones by 0.5 eV on average, and was about as often too wide as too narrow.", "r²SCAN+U can choose the wrong magnetic order, or give one to a crystal that really has none."], "caution": "Some of these results are doubtful; see the notes after them.", "structure": {"cell": {"a": 16.668, "b": 5.318, "c": 5.486, "beta": 108.98}, "sites": [["Sr", "4c", 0.1153, 0, 0.0989], ["Ca", "4c", 0.1075, 0.5091, 0.6303], ["Mn", "2a", 0, 0.497, 0], ["Mn", "2b", 0, 0.9973, 0.5], ["Ga", "4c", 0.2498, 0.0369, 0.6825], ["O", "4c", 0.0076, 0.2517, 0.2631], ["O", "4c", 0.0076, 0.7443, 0.258], ["O", "4c", 0.1441, 0.9514, 0.6841], ["O", "4c", 0.1464, 0.4844, 0.076], ["O", "4c", 0.2398, 0.3871, 0.6173]], "relaxed_in": "r²SCAN+U (U = 1.7 eV on Mn)", "starting_structure": "a calculated one from the Materials Project"}, "values": {"infrared_active_lines": 51, "strongest_line_cm-1": 582, "its_intensity_km_per_mol": 1153, "total_intensity_km_per_mol": 7486, "highest_polar_longitudinal_frequency_cm-1": 770, "lines": [{"frequency_cm-1": 116, "symmetry": "A (∥ b)", "relative_intensity": 4, "raman_active": true, "kinetic_energy": "Sr 38%, Ga 34%, O 22%"}, {"frequency_cm-1": 118, "symmetry": "B (⊥ b)", "relative_intensity": 0, "raman_active": true, "kinetic_energy": "Sr 52%, O 42%"}, {"frequency_cm-1": 130, "symmetry": "A (∥ b)", "relative_intensity": 2, "raman_active": true, "kinetic_energy": "Sr 73%"}, {"frequency_cm-1": 135, "symmetry": "B (⊥ b)", "relative_intensity": 0, "raman_active": true, "kinetic_energy": "O 52%, Sr 39%"}, {"frequency_cm-1": 138, "symmetry": "B (⊥ b)", "relative_intensity": 1, "raman_active": true, "kinetic_energy": "Ga 35%, Sr 26%, O 22%"}, {"frequency_cm-1": 149, "symmetry": "A (∥ b)", "relative_intensity": 1, "raman_active": true, "kinetic_energy": "Ga 34%, O 31%, Sr 19%"}, {"frequency_cm-1": 155, "symmetry": "B (⊥ b)", "relative_intensity": 6, "raman_active": true, "kinetic_energy": "Mn 65%"}, {"frequency_cm-1": 161, "symmetry": "A (∥ b)", "relative_intensity": 0, "raman_active": true, "kinetic_energy": "Sr 49%, Ca 25%"}, {"frequency_cm-1": 167, "symmetry": "A (∥ b)", "relative_intensity": 0, "raman_active": true, "kinetic_energy": "Sr 48%, O 21%, Ca 15%"}, {"frequency_cm-1": 169, "symmetry": "B (⊥ b)", "relative_intensity": 2, "raman_active": true, "kinetic_energy": "Sr 38%, Ga 20%, O 19%"}, {"frequency_cm-1": 171, "symmetry": "B (⊥ b)", "relative_intensity": 2, "raman_active": true, "kinetic_energy": "Sr 38%, Mn 32%, O 16%"}, {"frequency_cm-1": 180, "symmetry": "B (⊥ b)", "relative_intensity": 1, "raman_active": true, "kinetic_energy": "Ca 57%, Ga 19%"}, {"frequency_cm-1": 180, "symmetry": "A (∥ b)", "relative_intensity": 0, "raman_active": true, "kinetic_energy": "Ga 44%, O 35%"}, {"frequency_cm-1": 186, "symmetry": "B (⊥ b)", "relative_intensity": 1, "raman_active": true, "kinetic_energy": "Mn 34%, O 22%, Ca 20%"}, {"frequency_cm-1": 205, "symmetry": "B (⊥ b)", "relative_intensity": 8, "raman_active": true, "kinetic_energy": "O 47%, Mn 33%"}, {"frequency_cm-1": 206, "symmetry": "A (∥ b)", "relative_intensity": 25, "raman_active": true, "kinetic_energy": "Ca 54%, Mn 21%, O 20%"}, {"frequency_cm-1": 215, "symmetry": "B (⊥ b)", "relative_intensity": 4, "raman_active": true, "kinetic_energy": "O 69%"}, {"frequency_cm-1": 221, "symmetry": "A (∥ b)", "relative_intensity": 0, "raman_active": true, "kinetic_energy": "Ca 54%, O 25%"}, {"frequency_cm-1": 229, "symmetry": "B (⊥ b)", "relative_intensity": 11, "raman_active": true, "kinetic_energy": "Ca 48%, Mn 20%"}, {"frequency_cm-1": 243, "symmetry": "A (∥ b)", "relative_intensity": 7, "raman_active": true, "kinetic_energy": "O 80%"}, {"frequency_cm-1": 247, "symmetry": "B (⊥ b)", "relative_intensity": 14, "raman_active": true, "kinetic_energy": "Ca 53%, Ga 21%, O 16%"}, {"frequency_cm-1": 258, "symmetry": "A (∥ b)", "relative_intensity": 16, "raman_active": true, "kinetic_energy": "O 73%, Ga 21%"}, {"frequency_cm-1": 267, "symmetry": "B (⊥ b)", "relative_intensity": 0, "raman_active": true, "kinetic_energy": "O 62%, Ga 28%"}, {"frequency_cm-1": 272, "symmetry": "A (∥ b)", "relative_intensity": 0, "raman_active": true, "kinetic_energy": "Ca 55%, O 27%"}, {"frequency_cm-1": 275, "symmetry": "A (∥ b)", "relative_intensity": 0, "raman_active": true, "kinetic_energy": "O 74%, Ga 18%"}, {"frequency_cm-1": 283, "symmetry": "A (∥ b)", "relative_intensity": 1, "raman_active": true, "kinetic_energy": "O 74%, Ca 22%"}, {"frequency_cm-1": 286, "symmetry": "B (⊥ b)", "relative_intensity": 30, "raman_active": true, "kinetic_energy": "O 86%"}, {"frequency_cm-1": 289, "symmetry": "B (⊥ b)", "relative_intensity": 14, "raman_active": true, "kinetic_energy": "O 90%"}, {"frequency_cm-1": 293, "symmetry": "A (∥ b)", "relative_intensity": 2, "raman_active": true, "kinetic_energy": "O 79%"}, {"frequency_cm-1": 340, "symmetry": "B (⊥ b)", "relative_intensity": 75, "raman_active": true, "kinetic_energy": "O 74%"}, {"frequency_cm-1": 341, "symmetry": "A (∥ b)", "relative_intensity": 0, "raman_active": true, "kinetic_energy": "O 81%, Ga 15%"}, {"frequency_cm-1": 348, "symmetry": "B (⊥ b)", "relative_intensity": 8, "raman_active": true, "kinetic_energy": "O 74%, Ga 21%"}, {"frequency_cm-1": 352, "symmetry": "A (∥ b)", "relative_intensity": 35, "raman_active": true, "kinetic_energy": "O 75%, Mn 24%"}, {"frequency_cm-1": 357, "symmetry": "B (⊥ b)", "relative_intensity": 58, "raman_active": true, "kinetic_energy": "O 75%, Mn 25%"}, {"frequency_cm-1": 379, "symmetry": "A (∥ b)", "relative_intensity": 6, "raman_active": true, "kinetic_energy": "O 88%"}, {"frequency_cm-1": 406, "symmetry": "B (⊥ b)", "relative_intensity": 3, "raman_active": true, "kinetic_energy": "Mn 78%"}, {"frequency_cm-1": 406, "symmetry": "A (∥ b)", "relative_intensity": 0, "raman_active": true, "kinetic_energy": "Mn 86%"}, {"frequency_cm-1": 423, "symmetry": "A (∥ b)", "relative_intensity": 10, "raman_active": true, "kinetic_energy": "O 89%"}, {"frequency_cm-1": 438, "symmetry": "B (⊥ b)", "relative_intensity": 6, "raman_active": true, "kinetic_energy": "O 85%"}, {"frequency_cm-1": 464, "symmetry": "B (⊥ b)", "relative_intensity": 0, "raman_active": true, "kinetic_energy": "O 96%", "motion": "stretches Mn–O"}, {"frequency_cm-1": 478, "symmetry": "A (∥ b)", "relative_intensity": 0, "raman_active": true, "kinetic_energy": "O 99%"}, {"frequency_cm-1": 482, "symmetry": "B (⊥ b)", "relative_intensity": 6, "raman_active": true, "kinetic_energy": "O 88%"}, {"frequency_cm-1": 576, "symmetry": "B (⊥ b)", "relative_intensity": 55, "raman_active": true, "kinetic_energy": "O 91%", "motion": "stretches Ga–O"}, {"frequency_cm-1": 582, "symmetry": "A (∥ b)", "relative_intensity": 100, "raman_active": true, "kinetic_energy": "O 88%", "motion": "stretches Mn–O"}, {"frequency_cm-1": 598, "symmetry": "B (⊥ b)", "relative_intensity": 63, "raman_active": true, "kinetic_energy": "O 93%", "motion": "stretches Mn–O"}, {"frequency_cm-1": 598, "symmetry": "A (∥ b)", "relative_intensity": 18, "raman_active": true, "kinetic_energy": "O 92%", "motion": "stretches Ga–O"}, {"frequency_cm-1": 634, "symmetry": "A (∥ b)", "relative_intensity": 1, "raman_active": true, "kinetic_energy": "O 83%, Ga 17%", "motion": "stretches Ga–O"}, {"frequency_cm-1": 663, "symmetry": "B (⊥ b)", "relative_intensity": 47, "raman_active": true, "kinetic_energy": "O 80%, Ga 19%", "motion": "stretches Ga–O"}, {"frequency_cm-1": 679, "symmetry": "A (∥ b)", "relative_intensity": 0, "raman_active": true, "kinetic_energy": "O 95%", "motion": "stretches Ga–O"}, {"frequency_cm-1": 691, "symmetry": "B (⊥ b)", "relative_intensity": 0, "raman_active": true, "kinetic_energy": "O 99%", "motion": "stretches Ga–O"}, {"frequency_cm-1": 770, "symmetry": "A (∥ b)", "relative_intensity": 0, "raman_active": true, "kinetic_energy": "O 99%", "motion": "stretches Mn–O"}]}, "ground_state": {"method": "r²SCAN+U", "program": "dft", "energy_above_hull_meV_per_atom": 1, "magnetic_order": "ferrimagnetic"}, "notes_on_the_results": {"notes": ["Those differ slightly, which adds to the error of any difference between the runs, and can by itself fail a check.", "The field's k-mesh was a little too coarse. So HSE06's response is corrected by half of the change that PBEsol+U shows from that mesh to a converged one, since HSE06's electronic permittivity changed by about that share in our tests. Uncorrected, the mean electronic permittivity is 3.88. In our tests HSE06's electronic permittivity was 5% below the measured one in MnO, and 7 to 25% below PBEsol+U's in four oxides.", "The Born charges, as means over directions and each element's atoms, are 2.45 for Sr, 2.40 for Ca, 4.02 for Mn, 2.67 for Ga and −2.31 for O. A line's dipole needn't follow from the mean Born charges, since their principal values run from 2.68 to 4.98 for Mn and from −4.45 to −1.59 for O.", "The remaining notes are on the crystal's structure and ground state.", "Its opposed Mn moments are equal, as in an antiferromagnet, and it counts as ferrimagnetic only because no symmetry relates their sites.", "Against the structure on which the magnetic orders were first compared, the lowest one's relaxation strains the crystal by up to 2.4% and shifts atoms by up to 0.05 Å."]}, "run_times": {"this_property": ["r²SCAN+U finite-difference Γ-point phonons with their ground state (18 atoms, 64 k-points, spin-polarised): 12 min on 16 vCPUs (Intel Xeon).", "r²SCAN+U single point with Berry-phase polarisation, 55 runs (18 atoms, 6×6×6 k-mesh, spin-polarised): 40 s to 1.8 min each on 16 vCPUs, summing to 64 min.", "HSE06 single point (18 atoms, 24 k-points, spin-polarised): 6.2 min on 16 vCPUs (Intel Xeon).", "HSE06 DFPT permittivity and Born charges with their ground state (18 atoms, 24 k-points, spin-polarised): 20 min on 32 vCPUs (Intel Xeon).", "PBEsol+U single point, 4 runs (18 atoms, spin-polarised): from 16 s (24 k-points, light settings) to 47 s (36 k-points) on 4 vCPUs (Intel Xeon), summing to 1.8 min.", "PBEsol+U single point (18 atoms, 200 k-points, spin-polarised): 42 s on 16 vCPUs (Intel Xeon).", "PBEsol+U search for the lowest filling of the orbitals, 2 runs (18 atoms, 15 k-points, spin-polarised, light settings): 15 to 24 s each on 4 vCPUs (Intel Xeon).", "PBEsol+U single point with band energies, 3 runs (18 atoms, 200 k-points, spin-polarised): from 35 s (bands at 11 k-points) to 96 s (bands at 106 k-points) on 16 vCPUs (Intel Xeon), summing to 2.9 min.", "PBEsol+U DFPT permittivity and Born charges with their ground state (18 atoms, 24 k-points, spin-polarised): 2.0 min on 16 vCPUs (Intel Xeon).", "PBEsol+U DFPT permittivity and Born charges with their ground state (18 atoms, 96 k-points, further k-points of its own for the field's response, spin-polarised): 2.6 min on 16 vCPUs (Intel Xeon).", "Together these used 35 vCPU-hours."]}}